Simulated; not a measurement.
{"formula": "C2H2Cu3I2N3", "space_group": "P2/c", "property": "effective masses", "method": {"name": "r²SCAN+rVV10 without spin–orbit coupling or phonons, as the bare bands' conductivity masses, averaged over each edge's carriers at 300 K", "program": "The DFT code and BoltzTraP2 26.3.1", "known_error": "In our tests against HSE06 with spin–orbit coupling, r²SCAN's mean masses were 8% off for the electrons of 12 semiconductors and 13% off for the holes of nine, which were mostly too light."}, "notes": ["A carrier's mass is the harmonic mean over directions.", "The distance to the next band is the least at one k-point, among the states within 0.1 eV of the edge.", "Spin–orbit coupling on its heavy atoms can change the masses markedly.", "Values are capped at 50 mₑ. A heavier mass is only rough, and the interpolation's noise can make it far too light.", "Coordinates of k are in the reciprocal axes of the conventional cell.", "The remaining notes are on the crystal's structure and ground state.", "r²SCAN binds monovalent Cu in halides too weakly against divalent Cu and the metal, by 0.3 to 0.5 eV for each Cu atom in our tests against measurement. So it makes the real CuCl, CuBr and CuI unstable, and halides with less Cu too stable.", "r²SCAN+rVV10 puts Cu's and Ag's filled d levels too high, so such a compound's gap is typically 0.6 to 1.1 eV too narrow, and can close."], "caution": "Some of these results are doubtful; see the notes after them.", "values": {"electron_mass_mₑ": 2.3, "electron_masses_by_direction_mₑ": {"along a": 1.4, "along b": 1.8, "normal to the ab plane": 27}, "electron_density_of_states_mass_mₑ": 3.3, "effective_density_of_conduction_states_at_300_K_per_cm3": 1.5e+20, "conduction_bottom_at": "zone-boundary point k = (0.5, 0.5, −0.5)", "distance_to_the_next_conduction_band_eV": 0.0, "hole_mass_mₑ": 1.4, "hole_masses_by_direction_mₑ": {"along b": 0.48, "at 2° from a": 40, "at 2° from the normal to the ab plane": "over 50"}, "hole_density_of_states_mass_mₑ": 4.4, "effective_density_of_valence_states_at_300_K_per_cm3": 2.3e+20, "valence_top_at": "Γ", "distance_to_the_next_valence_band_eV": 0.0}, "structure": {"cell": {"a": 9.531, "b": 4.024, "c": 21.375, "beta": 106.56}, "sites": [["Cu", "2a", 0, 0, 0], ["Cu", "2e", 0, 0.4791, 0.25], ["Cu", "4g", 0.3646, 0.3489, 0.3289], ["Cu", "4g", 0.4605, 0.1555, 0.663], ["C", "4g", 0.0156, 0.3242, 0.1204], ["C", "4g", 0.2038, 0.1854, 0.4274], ["N", "4g", 0.0632, 0.405, 0.3399], ["N", "4g", 0.0676, 0.184, 0.4351], ["N", "4g", 0.2051, 0.3166, 0.371], ["H", "4g", 0.1319, 0.3646, 0.1312], ["H", "4g", 0.3003, 0.0914, 0.4627], ["I", "4g", 0.2883, 0.1591, 0.7438], ["I", "4g", 0.386, 0.3416, 0.0819]], "relaxed_in": "r²SCAN+rVV10", "starting_structure": "a measured one from the Crystallography Open Database"}, "ground_state": {"method": "r²SCAN+rVV10", "program": "dft", "energy_above_hull_meV_per_atom": 155, "magnetic_order": "none"}, "notes_on_the_results": {"notes": ["Two bands meet at the conduction bottom, to within 5 meV.", "Holes, whose edge lies at Γ: 0.48 mₑ along b, 39.5 at 2° from a and 150 at 2° from the normal to the ab plane, with a harmonic mean of 1.41. Their density-of-states mass, with all bands and valleys, is 4.41 mₑ. At the edge's own wavevector, the next band lies 0.01 eV lower. Among the states within 0.1 eV of the edge, that vertical distance falls to zero.", "With spin–orbit coupling the valence top is at a point near k = (0.42, 0, −0.08), so the holes' masses may differ from these."]}, "run_times": {"this_property": ["r²SCAN+rVV10 single point with band energies, 7 runs (48 atoms, 12 k-points): from 6 s (bands at 2 k-points) to 3.0 min (bands at 248 k-points) on 16 vCPUs, summing to 11 min.", "BoltzTraP2, band interpolation and Boltzmann transport (48 atoms, 13 bands, 487 irreducible k-points): 11 s on 4 vCPUs (Intel Xeon).", "Together these used 3.0 vCPU-hours."]}}